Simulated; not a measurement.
{"material": "amorphous Ni₅₆Ir₂₈P₁₆", "nominal_atomic_percent": {"Ir": 28.0, "Ni": 56.0, "P": 16.0}, "how_its_cells_were_made": "The learned potential PET-MAD-S 1.6 cooled 6 melts of about 100 atoms (starting temperature 1800 to 2000 K) at 20 to 22 K/ps, with its pressure corrected to DFT's, to 45% of their starting temperature, and then to 300 K in a few ps. VASP, in r²SCAN at one k-point, without spin, then relaxed each glass's atoms and volume at 0 K. So fast a quench leaves more disorder than a real glass has, and the composition may really crystallise or unmix.", "cells": 6, "density": {"method": "The volume that VASP's r²SCAN gave after the learned potential's quench.", "known_error": "Against 31 measured amorphous metals it was 3% high on average, and its root-mean-square error in a change was 9%.", "g_per_cm3": 12.6}, "resistivity": {"method": "Calculated by the Kubo–Greenwood formula, in r²SCAN without spin, by our plane-wave PAW DFT code, at 500 eV on a shifted 3×3×3 mesh. The formula's delta function is broadened to a half-width of 0.1 eV at 1/e of its height. The cells' conductivities are averaged over the axes and then over the cells. The structure is VASP's relaxed one, with no thermal motion, so the temperature enters only by the Fermi function. Spin–orbit coupling, localisation beyond the cell, and a real sample's impurities, voids and surfaces are left out.", "known_error": "It narrowly missed our bar on 93 measured amorphous metals with under 40% of Mn, Fe and Co. It was about 10% low on average, and the root-mean-square error of the logarithm was 26% (32% among films), against 53% for one constant. By a split made afterwards, the 71 that are based on transition metals give 21% against 28%, with 83% of clearly different pairs in the right order, where our bar is 85%. All ten that measure over 300 µΩ cm came out at 0.4 to 0.7 of that. Only one of the 93 held nitrogen, and none was a boride or phosphide of an early transition metal.", "numerical_tests": "In tests on other cells, a 4×4×4 mesh moved seven resistivities by −2 to +7%. In PBEsol, 200 atoms moved three glasses' by about 1%, and raised a better conductor's by 19%. Our own sum on VASP's matrix elements agreed within 3% in three cells, in r²SCAN and PBEsol.", "cautions": ["Some of these results are doubtful; see the notes after them."], "at_300_k_microohm_cm": 117.0, "its_standard_error_over_the_cells": 2.0, "by_cell_microohm_cm": {"1": 119.0, "2": 110.0, "3": 110.0, "4": 124.0, "5": 120.0, "6": 117.0}, "at_other_broadenings_microohm_cm": {"0.05 eV": 119.0, "0.2 eV": 116.0, "0.4 eV": 116.0}, "notes_on_the_results": {"cautions": ["In cell 3, the program found no broadening at which the conductivity is level at 300 K.", "Among the checked alloys that were calculated at 100 to 200 µΩ cm, one constant did as well as this method (22%), so a small difference from another such alloy may not be real."]}}, "thermal_conductivity": {"method": "The electrons' part is from the same Kubo–Greenwood sums, in r²SCAN without spin, by our plane-wave PAW DFT code. The vibrations' part is by the harmonic theory of Allen and Feldman, in r²SCAN without spin, by our plane-wave PAW DFT code. That relaxed the atoms of cells 1 and 2 again, and found the force constants by perturbation theory, at 500 eV and Γ with the levels smeared by 0.2 eV. They were interpolated to 4×4×4 wavevectors, and the theory's delta function was given a standard deviation of 0.59 meV. The structure is frozen at every temperature. Anharmonicity and the long free paths of sound waves are left out.", "known_error": "It failed our check on 17 totals from laboratories, with a root-mean-square error of the logarithm of 44%, against 42% for a guess from one resistivity for all. Without one paper's three Fe–Sn films, whose values are indirect, those are 27 and 39%. By a split made afterwards, the seven non-magnetic ones, all bulk glasses of Zr or Pd, give 9 and 15%, but are too few to judge by. The electrons' part has the resistivity's error. In five non-magnetic glasses the vibrations' part was 0.4 to 0.8 of what the measured total leaves after the Wiedemann–Franz law. Only room temperature was compared.", "total_at_300_k_w_per_m_k": 6.81, "electrons_part_at_300_k_w_per_m_k": 6.27, "their_lorenz_number_v2_per_k2": 2.43e-08, "vibrations_part_at_300_k_w_per_m_k": 0.55, "total_by_temperature_w_per_m_k": {"100 K": 2.52, "150 K": 3.64, "200 K": 4.71, "250 K": 5.77, "300 K": 6.81, "400 K": 8.88, "500 K": 10.9, "600 K": 13.0}}, "thermopower": {"method": "The same Kubo–Greenwood sums, in r²SCAN without spin, by our plane-wave PAW DFT code.", "known_error": "It isn't converged in the mesh or the broadening, and halving or doubling that flipped its sign in about a third of 270 alloys. In three papers' nine glasses, eight of them based on Ca or Ga, its sign was right, and its root-mean-square error was 4 µV/K, against 6 for guessing zero. It didn't follow their changes with composition.", "at_300_k_microvolt_per_k": 2.3, "its_standard_error_over_the_cells": 0.4, "at_other_broadenings_microvolt_per_k": {"0.05 eV": 0.7, "0.2 eV": 2.9}}, "density_of_states": {"method": "Our sums over the same levels, in r²SCAN without spin, by our plane-wave PAW DFT code, each broadened by exp(−x²/s²) with s = 0.15 eV, and counting both spins.", "known_error": "It wasn't checked against measurements. A measured Sommerfeld coefficient is larger than the bare one, by the electrons' coupling to vibrations and spins.", "at_the_fermi_level_per_ev_and_atom": 1.0, "bare_sommerfeld_coefficient_mj_per_k2_and_mole_of_atoms": 2.4, "by_depth_below_the_fermi_level_per_ev_and_atom": {"0.5 eV": 1.6, "1 eV": 1.85, "1.5 eV": 1.76, "2 eV": 1.67, "2.5 eV": 1.59, "3 eV": 1.41, "3.5 eV": 1.21, "4 eV": 1.01, "4.5 eV": 0.88, "5 eV": 0.76, "5.5 eV": 0.6, "6 eV": 0.5, "6.5 eV": 0.46, "7 eV": 0.4, "7.5 eV": 0.35, "8 eV": 0.3}}, "thermodynamics": {"method": "Our harmonic sums over the modes of cells 1 and 2, in r²SCAN without spin, by our plane-wave PAW DFT code, at constant volume and with no part for electrons or spins.", "known_error": "They weren't checked against measurements. They leave out anharmonicity, expansion, the glass transition and the configurational entropy.", "heat_capacity_j_per_g_k": {"100 K": 0.156, "150 K": 0.202, "200 K": 0.227, "250 K": 0.241, "300 K": 0.25, "400 K": 0.259, "500 K": 0.264, "600 K": 0.266}, "vibrational_entropy_at_300_k_j_per_k_and_mole_of_atoms": 31.8, "zero_point_energy_mev_per_atom": 35.9}, "run_times": ["r²SCAN ground state and Kubo–Greenwood sums in our DFT code, 6 runs (100 atoms): 202 to 275 s each on 16 vCPUs (AMD EPYC).", "r²SCAN relaxation, perturbation theory and Allen–Feldman sums in our DFT code, 2 runs (100 atoms): 732 to 733 s each on 16 vCPUs (AMD EPYC)."]}